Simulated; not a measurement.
{"formula": "Sc5Sb3N", "space_group": "P6_3/mcm", "property": "magnetic ground state among collinear orders", "method": {"name": "r²SCAN", "program": "dft", "known_error": "On metals with no moment on V to Ni or in an f shell in our tests, it told rightly whether a magnet has a net moment or is an antiferromagnet in 4 of 7, gave moments to 7 of 18 that have no magnetic order, and made weak magnets' moments several times too large. Its competing phases and elements may have used any of our builds. Put on one zero, their energies agreed within 0.13 meV per atom in nine of ten, but about one magnetic run in fifty ended in another state."}, "notes": ["The moments are spins alone, and a site's is that within a sphere whose radius is about 0.4 of its atom's shortest bond.", "A label such as Sc1 counts that element's sites, in the structure's order.", "The values with spin–orbit coupling rest on a further run, with no atom moved and the spins started along c. All the others leave it out.", "The polarisation is averaged over about 0.1 eV."], "caution": "Some of these results are doubtful; see the notes after them.", "structure": {"cell": {"a": 8.375, "c": 5.917}, "sites": [["Sc", "4d", "1/3", "2/3", 0], ["Sc", "6g", 0.2098, 0, 0.25], ["Sb", "6g", 0.5995, 0, 0.25], ["N", "2b", 0, 0, 0]], "relaxed_in": "r²SCAN", "starting_structure": "a calculated one from the Alexandria database"}, "values": {"magnetic_order": "ferromagnetic", "kind_of_order_is_decided_in_this_method": false, "net_moment_μB_per_formula_unit": 0.88, "magnetisation_T": 0.057, "site_moments_μB": {"Sc1": 0.26, "Sc2": 0.03}, "spin_polarisation_at_fermi_level_percent": 21, "with_spin_orbit": {"sizes_of_spin_moments_μB": {"Sc": {"from": 0.07, "to": 0.31}}, "net_spin_moment_μB_per_formula_unit": 1.31}, "without_it_on_the_same_k_points": {"sizes_of_spin_moments_μB": {"Sc": {"from": 0.07, "to": 0.31}}, "net_spin_moment_μB_per_formula_unit": 1.32}, "list_of_orders": [{"order": "parallel spins", "energy_meV_per_magnetic_atom": 0}, {"order": "spins opposed in 1/3 of the Sc1–Sc1 pairs at 4.84 Å", "energy_meV_per_magnetic_atom": 1.6}, {"order": "spins opposed in 2/3 of the Sc1–Sc1 pairs at 4.84 Å", "energy_meV_per_magnetic_atom": 4.5}, {"order": "spins opposed in all of the Sc1–Sc1 pairs at 4.84 Å", "energy_meV_per_magnetic_atom": 5.1}]}, "ground_state": {"method": "r²SCAN", "program": "dft", "energy_above_hull_meV_per_atom": 65}, "notes_on_the_results": {"notes": ["By their coarse meshes of k-points, the list's energies can be several meV off.", "The magnetic order is undecided, since the lowest states are too close to rank with confidence. One of them has opposed spins and no net moment, and the values are for another. DFT often gives a metal weak moments that the real one lacks, so this one's may not be real.", "This is the lowest state found from 14 collinear starts. The list's distances and energies, per magnetic atom, are from rougher runs with fewer k-points, on the structure relaxed from parallel spins. With the full k-points, and relaxed only where that promised a gain, the best other state lies 1.0 meV per magnetic atom higher. The list leaves out the state without moments, which lies at +10.7. The atoms that count as magnetic here are 2/5 of the Sc.", "Its states at the Fermi level have no value with spin–orbit coupling, since the ground state and the further runs with it and without it don't all have the same net moment, which may or may not be the coupling's doing."]}}